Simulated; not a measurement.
{"formula": "Y4PtPSe2", "space_group": "P2/m", "property": "electric field gradients and quadrupole couplings", "method": {"name": "r²SCAN", "program": "dft", "known_error": "In our tests on 74 crystals, 83 quadrupole couplings of various elements lay typically 10% from the measured ones, and within 25% four times in five, though small ones can be far off."}, "notes": ["The gradients are for atoms at rest. Vzz is the tensor's principal value of largest size. A site's number counts its element's sites in the structure's order.", "Spin–orbit coupling is left out, which can move the gradients at and beside Pt. In our tests it moved some heavy elements' by next to nothing, and Bi's in Bi₂Se₃ by over half."], "caution": "Some of these results are doubtful; see the notes after them.", "values": {"sites": {"Y1": {"Vzz_1e21_V_per_m2": -0.42, "asymmetry": 0.58}, "Y2": {"Vzz_1e21_V_per_m2": 0.9, "asymmetry": 0.1}, "Pt": {"Vzz_1e21_V_per_m2": null}, "P": {"Vzz_1e21_V_per_m2": 0.62, "asymmetry": 0.07, "Vzz_axis": "at 55° to its shortest bond (to Y)"}, "Se1": {"Vzz_1e21_V_per_m2": 1.74, "asymmetry": 0.89}, "Se2": {"Vzz_1e21_V_per_m2": -0.59, "asymmetry": 0.86}}}, "structure": {"cell": {"a": 7.07, "b": 4.029, "c": 7.147, "beta": 109.09}, "sites": [["Y", "2m", 0.2581, 0, 0.7673], ["Y", "2n", 0.2425, 0.5, 0.2309], ["Pt", "1a", 0, 0, 0], ["P", "1e", 0.5, 0.5, 0], ["Se", "1f", 0, 0.5, 0.5], ["Se", "1g", 0.5, 0, 0.5]], "relaxed_in": "r²SCAN", "starting_structure": "a calculated one from the Alexandria database"}, "ground_state": {"method": "r²SCAN", "program": "dft", "energy_above_hull_meV_per_atom": 69, "magnetic_order": "none"}, "notes_on_the_results": {"notes": ["In 10²¹ V/m², Vzz comes out as −10.0 (asymmetry 0.12) at Pt. That isn't given as a value, since it's what is left of large parts that cancel, on which our codes have disagreed.", "By Löwdin's projections, P's p orbital along the axis of Vzz holds 1.38 electrons, and the two across it 1.37 each on average. These counts move charge from anions to cations, so they compare only between sites with like neighbours, and to about 0.03 electron. In our tests an imbalance of under 0.2 electron followed the gradient poorly.", "At Y1, Y2, Se1 and Se2, a coarser mesh of k-points may change the gradient by up to a quarter, or by 0.04 × 10²¹ V/m² where it is small.", "Where the asymmetry is near 1, Vzz's sign and axis say little."]}, "run_times": {"this_property": ["r²SCAN single point with electric field gradients, 2 runs (8 atoms): 18 s (960 k-points) and 34 s (1,920 k-points) on 16 vCPUs (AMD EPYC).", "r²SCAN single point (8 atoms, 432 k-points): 11 s on 16 vCPUs (AMD EPYC).", "Together these used 17 vCPU-minutes."]}}